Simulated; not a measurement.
{"formula": "FrUI6", "space_group": "C2", "property": "effective masses", "method": {"name": "r²SCAN+U without spin–orbit coupling or phonons, as the bare bands' conductivity masses, averaged over each edge's carriers at 300 K", "program": "The DFT code and BoltzTraP2 26.3.1", "known_error": "We have no test on magnets or on bands as narrow as its electrons', whose masses depend strongly on the functional and the U, and whose real carriers often hop as small polarons."}, "notes": ["A carrier's mass is the harmonic mean over directions.", "The distance to the next band is the least at one k-point, among the states within 0.1 eV of the edge.", "The masses are averaged over magnetic domains.", "The moments are held in their order, which a real crystal may have lost at 300 K. Another order, even of nearly the same energy, can halve or double a heavy mass.", "These masses can depend strongly on the U, and with the same U two codes differed by a quarter in one of our tests. Real carriers in such a crystal may hop as small polarons, which are left out.", "In reality an actinide's 5f bands are much changed by spin–orbit coupling and by correlation, which are left out, so the figures for any edge that is made of them are only a rough guide.", "The remaining notes are on the crystal's structure and ground state.", "Nearly all the compounds of Fr from which the hull is built are copies of like elements' compounds, so a missing competing phase is likelier than usual.", "The ground state's moments on uranium are the spins alone, without the orbital moments that spin–orbit coupling brings. The real moments on uranium, and their order, may be quite different, or they may vanish.", "In our tests on UO₂, CeO₂ and CeF₃, the gap in r²SCAN+U was about 1 to 3 eV too narrow (against the measured gaps in Chen and Kaltsoyannis, J. Phys. Chem. C 126, 11426, 2022; Lukens et al., Chemical Science, 2023; and Itoh et al., Journal of Luminescence, 2009).", "r²SCAN+U can choose the wrong magnetic order, or give one to a crystal that really has none."], "caution": "Some of these results are doubtful; see the notes after them.", "structure": {"cell": {"a": 7.409, "b": 15.518, "c": 7.753, "beta": 97.08}, "sites": [["Fr", "2a", 0, 0, 0], ["U", "2b", 0, 0.2798, 0.5], ["I", "4c", 0.2774, -0.0845, 0.6316], ["I", "4c", 0.2355, 0.1499, 0.3683], ["I", "4c", 0.2372, 0.2753, 0.8342]], "relaxed_in": "r²SCAN+U (U = 1 eV on uranium)", "starting_structure": "a guess, made by putting other elements into another crystal's structure, with its cell estimated from like compounds, by learned potentials and a fit to DFT's volumes"}, "values": {"electron_mass_mₑ": 14, "electron_masses_by_direction_mₑ": {"along b": 8.3, "at 4° from the normal to the ab plane": 16, "at 4° from a": 32}, "electron_density_of_states_mass_mₑ": 11, "effective_density_of_conduction_states_at_300_K_per_cm3": 8.7e+20, "distance_to_the_next_conduction_band_of_its_spin_eV": 0.01, "hole_mass_mₑ": 1.8, "hole_masses_by_direction_mₑ": {"along b": 0.97, "at 13° from [10−1]": 2.6, "at 16° from [101]": 4.5}, "hole_density_of_states_mass_mₑ": 1.8, "effective_density_of_valence_states_at_300_K_per_cm3": 6.3e+19, "distance_to_the_next_valence_band_of_its_spin_eV": 0.05}, "ground_state": {"method": "r²SCAN+U", "program": "dft", "energy_above_hull_meV_per_atom": 53, "magnetic_order": "antiferromagnetic"}, "notes_on_the_results": {"notes": ["The gap of these bands, 0.99 eV, is well under HSE06's, 1.73, so their edges may be other states than the real ones, or have other shapes.", "The magnetic cell is twice as large as the crystal's primitive cell. That folds the bands, so the next band can be the same one, brought from another wavevector.", "The remaining notes are on the crystal's structure and ground state.", "The crystal's relaxation moved far from the starting structure.", "Another structure of this formula, one built by analogy with a form of CsUI₆, in space group C2/m, lies 25 meV per atom below the crystal."]}, "run_times": {"this_property": ["r²SCAN+U single point with band energies, 5 runs (16 atoms, 72 k-points, spin-polarised): from 6.7 min (bands at 37 k-points) to 28 min (bands at 288 k-points) on 16 vCPUs (Intel Xeon), summing to 1.7 h.", "BoltzTraP2, band interpolation and Boltzmann transport (16 atoms, 18 bands, 527 irreducible k-points): 5 s on 4 vCPUs (AMD EPYC).", "Together these used 28 vCPU-hours."]}}